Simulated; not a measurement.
{"formula": "HfZrMnSi2", "space_group": "C2/m", "property": "magnetic ground state among collinear orders", "method": {"name": "r²SCAN", "program": "dft", "known_error": "On metals of V to Ni other than oxides and halides in our tests, it told rightly whether a magnet has a net moment or is an antiferromagnet in 82 of 96, made strong magnets' net moments 14% too large on average, and gave moments to 13 of 22 that have no magnetic order. Its competing phases and elements may have used any of our builds. Put on one zero, their energies agreed within 0.13 meV per atom in nine of ten, but about one magnetic run in fifty ended in another state."}, "notes": ["The moments are spins alone, and a site's is that within a sphere whose radius is about 0.4 of its atom's shortest bond.", "A label such as Si1 counts that element's sites, in the structure's order.", "The values with spin–orbit coupling rest on a further run, with no atom moved and the spins started along c. All the others leave it out.", "Plain r²SCAN's moments in the antiferromagnetic metals that we tested were about right where the measured ones are large, but 1 to 2 μB too high where those are about 2 μB or less. Plain r²SCAN also gives moments, small or large, to many metals that have no magnetic order."], "caution": "Some of these results are doubtful; see the notes after them.", "values": {"magnetic_order": "antiferromagnetic", "kind_of_order_is_decided_in_this_method": true, "net_moment_μB_per_formula_unit": 0.0, "site_moments_μB": {"Hf": [0.04, -0.04], "Zr": [0.12, -0.12], "Mn": [2.75, -2.75], "Si1": [0.03, -0.03]}, "with_spin_orbit": {"sizes_of_spin_moments_μB": {"Mn": 2.75}}, "without_it_on_the_same_k_points": {"sizes_of_spin_moments_μB": {"Mn": 2.76}}, "list_of_orders": [{"order": "the ground state's order (spins opposed in none of the Mn–Mn pairs at 2.90 Å, all at 5.08 Å and all at 6.35 Å)", "energy_meV_per_magnetic_atom": -9.6}, {"order": "spins opposed in none of the Mn–Mn pairs at 2.90 Å, all at 5.08 Å and 2/3 at 6.35 Å", "energy_meV_per_magnetic_atom": -3.1}, {"order": "parallel spins", "energy_meV_per_magnetic_atom": 0}, {"order": "spins opposed in none of the Mn–Mn pairs at 2.90 Å, none at 5.08 Å and 1/3 at 6.35 Å", "energy_meV_per_magnetic_atom": 4.8}, {"order": "spins opposed in all of the Mn–Mn pairs at 2.90 Å, none at 5.08 Å and 1/3 at 6.35 Å", "energy_meV_per_magnetic_atom": 26}]}, "structure": {"cell": {"a": 10.312, "b": 3.826, "c": 9.523, "beta": 118.71}, "sites": [["Hf", "4i", -0.0071, 0, 0.3234], ["Zr", "4i", 0.193, 0, 0.1065], ["Mn", "4i", 0.2783, 0, 0.6259], ["Si", "4i", 0.369, 0, 0.4331], ["Si", "4i", 0.484, 0, 0.118]], "relaxed_in": "r²SCAN", "starting_structure": "a calculated one from the Open Quantum Materials Database"}, "ground_state": {"method": "r²SCAN", "program": "dft", "energy_above_hull_meV_per_atom": 44}, "notes_on_the_results": {"notes": ["By their coarse meshes of k-points, the list's energies can be several meV off.", "Spins are parallel out to 3.83 Å, and opposed in all of the Mn–Mn pairs at 5.05 Å and in all at 5.50 Å. The spins form alternating (100) layers, 4.5 Å apart.", "This is the lowest state found from 18 collinear starts. The list's distances and energies, per Mn, are from rougher runs with fewer k-points, on the structure relaxed from parallel spins. With the two compared states relaxed and with the full k-points, this state lies 16.3 meV per Mn below parallel spins. The list leaves out further states, from +29 up."]}}